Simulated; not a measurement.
{"series": "Exchange of hydroxide, oxide or water for L, with a charge of 0, to give Ta(V) with 2 × L, at a net charge of 0", "what_changes": "the ligand L", "about": "These values are gathered from the members' own records, and the series may have further members that aren't given here. A pair of members is compared in the methods that have both. The methods disagree on it if two put it in opposite orders, each by more than any stated margin, and it's otherwise too close to tell if one is within that margin. Signs are counted likewise. A percentage is null where the mean size is within the margin. Agreement between methods doesn't show that they're right.", "quantities": [{"quantity": "log₁₀ K of exchange, with 12 outer waters", "methods_and_checks": ["Single points in def2-TZVPD and SMD water, with any CCSD(T) in a local approximation (DLPNO) and near its basis limit, on B3LYP-D4's structures and vibrations of the lowest forms that a learned potential proposed, at 25 °C. Any CCSD(T) has ωB97M-V's outer waters. All methods share their arrangements, which scatter by about 6 kJ/mol a solute, so small differences between members may be chance. We found too few measured constants of this sort to check it. As a rough guide, this is the check of our binding constants. Against 553 binding constants that were measured, or follow from measured constants, ωB97M-V's values with 12 outer waters were 2.5 powers of ten off on average (50% of their mean size), with a mean error of +1.8.", {"for": ["acetate, as C₂H₄O₂", "fluoride, as HF", "glycinate, as C₂H₅NO₂", "oxalate, as C₂H₂O₄", "peroxide, as H₂O₂"], "about": "The local approximation can err more for a metal's oxo ions than for other species. On seven such reactions it was within 0.04 eV of canonical CCSD(T) for four, and off by 1.0, 2.2 and 2.3 powers of ten for the rest, the last being for HMnO₄'s pKa with no outer waters, which it puts at −2.0 against the canonical −4.3 (about 50% off)."}], "members": [{"member": "acetate, as C₂H₄O₂", "note": "[Ta(C₂H₃O₂)(OH)₄(H₂O)] + C₂H₄O₂ ⇌ [Ta(C₂H₃O₂)₂(OH)₃] + 2 H₂O.", "ωB97M-V": -0.4, "PBE0-D3(BJ)": -2.5, "r²SCAN-D4": -1.9, "CCSD(T)": 0.8}, {"member": "acetylacetonate, as C₅H₈O₂", "note": "[Ta(C₅H₇O₂)(OH)₄] + C₅H₈O₂ ⇌ [TaO(C₅H₇O₂)₂(OH)] + 2 H₂O.", "ωB97M-V": 1.0, "PBE0-D3(BJ)": 3.7, "r²SCAN-D4": 3.6}, {"member": "catecholate, as C₆H₆O₂", "note": "[Ta(C₆H₄O₂)(OH)₃(H₂O)] + C₆H₆O₂ ⇌ [Ta(C₆H₄O₂)₂(OH)(H₂O)₂] + H₂O.", "ωB97M-V": 3.1, "PBE0-D3(BJ)": 2.4, "r²SCAN-D4": 2.2}, {"member": "fluoride, as HF", "note": "[TaF(OH)₄(H₂O)] + HF ⇌ [TaF₂(OH)₃(H₂O)] + H₂O.", "ωB97M-V": 5.5, "PBE0-D3(BJ)": 4.2, "r²SCAN-D4": 3.7, "CCSD(T)": 5.2}, {"member": "glycinate, as C₂H₅NO₂", "note": "[TaO(C₂H₄NO₂)(OH)₂(H₂O)] + C₂H₅NO₂ ⇌ [TaO(C₂H₄NO₂)₂(OH)(H₂O)] + H₂O.", "ωB97M-V": 0.3, "PBE0-D3(BJ)": -0.4, "r²SCAN-D4": -1.8, "CCSD(T)": 0.3}, {"member": "malonate, as C₃H₄O₄", "note": "[Ta(C₃H₂O₄)(OH)₃(H₂O)] + C₃H₄O₄ ⇌ [Ta(C₃H₂O₄)(C₃H₃O₄)(OH)₂(H₂O)] + H₂O.", "ωB97M-V": -1.0, "r²SCAN-D4": -1.7}, {"member": "oxalate, as C₂H₂O₄", "note": "[Ta(C₂O₄)(OH)₃(H₂O)] + C₂H₂O₄ ⇌ [TaO(C₂HO₄)(C₂O₄)(H₂O)₂] + H₂O.", "ωB97M-V": 4.3, "PBE0-D3(BJ)": 2.7, "r²SCAN-D4": 2.9}, {"member": "peroxide, as H₂O₂", "note": "[Ta(O₂)(OH)₃(H₂O)₂] + H₂O₂ ⇌ [Ta(O₂)₂(OH)(H₂O)₃] + H₂O.", "ωB97M-V": 5.8, "PBE0-D3(BJ)": 6.1, "r²SCAN-D4": 6.2, "CCSD(T)": 8.1}, {"member": "phosphate, as H₃PO₄", "note": "[Ta(HPO₄)(OH)₃(H₂O)₂] + H₃PO₄ ⇌ [Ta(H₂PO₄)₂(OH)₃(H₂O)] + H₂O.", "ωB97M-V": -1.2, "PBE0-D3(BJ)": -1.6, "r²SCAN-D4": -3.2}, {"member": "silicate, as H₄SiO₄", "note": "[Ta(H₃SiO₄)(OH)₄(H₂O)] + H₄SiO₄ ⇌ [Ta(H₃SiO₄)₂(OH)₃(H₂O)] + H₂O.", "ωB97M-V": -1.0, "PBE0-D3(BJ)": -0.9, "r²SCAN-D4": -2.0}]}, {"quantity": "log₁₀ K of exchange, with no outer waters", "methods_and_checks": ["Single points in def2-TZVPD and SMD water, with any CCSD(T) in a local approximation (DLPNO) and near its basis limit, on B3LYP-D4's structures and vibrations of the lowest forms that a learned potential proposed, at 25 °C. Each species' form was chosen by ωB97M-V, allowing for outer waters, and so needn't be its lowest without them, or in another method. We found too few measured constants of this sort to check it. As a rough guide, this is the check of our binding constants. Against 553 binding constants that were measured, or follow from measured constants, ωB97M-V's values with no outer waters were 9.3 powers of ten off on average (185% of their mean size), with a mean error of +9.3.", {"for": ["acetate, as C₂H₄O₂", "fluoride, as HF", "glycinate, as C₂H₅NO₂", "oxalate, as C₂H₂O₄", "peroxide, as H₂O₂"], "about": "The local approximation can err more for a metal's oxo ions than for other species. On seven such reactions it was within 0.04 eV of canonical CCSD(T) for four, and off by 1.0, 2.2 and 2.3 powers of ten for the rest, the last being for HMnO₄'s pKa with no outer waters, which it puts at −2.0 against the canonical −4.3 (about 50% off)."}], "members": [{"member": "acetate, as C₂H₄O₂", "note": "[Ta(C₂H₃O₂)(OH)₄(H₂O)] + C₂H₄O₂ ⇌ [Ta(C₂H₃O₂)₂(OH)₃] + 2 H₂O.", "ωB97M-V": 1.0, "PBE0-D3(BJ)": -0.3, "r²SCAN-D4": 0.3, "LC-ωPBE-D3(BJ)": 0.7, "CCSD(T)": 2.1}, {"member": "acetylacetonate, as C₅H₈O₂", "note": "[Ta(C₅H₇O₂)(OH)₄] + C₅H₈O₂ ⇌ [TaO(C₅H₇O₂)₂(OH)] + 2 H₂O.", "ωB97M-V": 1.3, "PBE0-D3(BJ)": 2.9, "r²SCAN-D4": 2.9, "LC-ωPBE-D3(BJ)": 0.0}, {"member": "catecholate, as C₆H₆O₂", "note": "[Ta(C₆H₄O₂)(OH)₃(H₂O)] + C₆H₆O₂ ⇌ [Ta(C₆H₄O₂)₂(OH)(H₂O)₂] + H₂O.", "PBE0-D3(BJ)": -1.4, "r²SCAN-D4": -0.7, "LC-ωPBE-D3(BJ)": -1.6}, {"member": "fluoride, as HF", "note": "[TaF(OH)₄(H₂O)] + HF ⇌ [TaF₂(OH)₃(H₂O)] + H₂O.", "ωB97M-V": 8.9, "PBE0-D3(BJ)": 8.5, "r²SCAN-D4": 9.0, "LC-ωPBE-D3(BJ)": 9.3, "CCSD(T)": 8.6}, {"member": "glycinate, as C₂H₅NO₂", "note": "[TaO(C₂H₄NO₂)(OH)₂(H₂O)] + C₂H₅NO₂ ⇌ [TaO(C₂H₄NO₂)₂(OH)(H₂O)] + H₂O.", "ωB97M-V": 2.4, "PBE0-D3(BJ)": 1.7, "r²SCAN-D4": 1.2, "LC-ωPBE-D3(BJ)": 2.5, "CCSD(T)": 2.4}, {"member": "malonate, as C₃H₄O₄", "note": "[Ta(C₃H₂O₄)(OH)₃(H₂O)] + C₃H₄O₄ ⇌ [Ta(C₃H₂O₄)(C₃H₃O₄)(OH)₂(H₂O)] + H₂O.", "ωB97M-V": -2.9, "PBE0-D3(BJ)": -3.1, "r²SCAN-D4": -2.8, "LC-ωPBE-D3(BJ)": -3.3}, {"member": "oxalate, as C₂H₂O₄", "note": "[Ta(C₂O₄)(OH)₃(H₂O)] + C₂H₂O₄ ⇌ [TaO(C₂HO₄)(C₂O₄)(H₂O)₂] + H₂O.", "ωB97M-V": -3.0, "PBE0-D3(BJ)": -3.8, "r²SCAN-D4": -3.6, "LC-ωPBE-D3(BJ)": -3.6}, {"member": "peroxide, as H₂O₂", "note": "[Ta(O₂)(OH)₃(H₂O)₂] + H₂O₂ ⇌ [Ta(O₂)₂(OH)(H₂O)₃] + H₂O.", "ωB97M-V": -0.3, "PBE0-D3(BJ)": -0.9, "r²SCAN-D4": 0.7, "CCSD(T)": 2.1}, {"member": "phosphate, as H₃PO₄", "note": "[Ta(HPO₄)(OH)₃(H₂O)₂] + H₃PO₄ ⇌ [Ta(H₂PO₄)₂(OH)₃(H₂O)] + H₂O.", "ωB97M-V": 8.5, "PBE0-D3(BJ)": 9.1, "r²SCAN-D4": 8.2, "LC-ωPBE-D3(BJ)": 9.4}, {"member": "silicate, as H₄SiO₄", "note": "[Ta(H₃SiO₄)(OH)₄(H₂O)] + H₄SiO₄ ⇌ [Ta(H₃SiO₄)₂(OH)₃(H₂O)] + H₂O.", "ωB97M-V": 2.2, "PBE0-D3(BJ)": 2.5, "r²SCAN-D4": 2.2, "LC-ωPBE-D3(BJ)": 2.5}]}, {"quantity": "the product's shortest bond from the centre to that ligand, in Å", "methods_and_checks": ["B3LYP-D4 in C-PCM water, with no outer waters. Each species' form was chosen by ωB97M-V, allowing for outer waters, and so needn't be its lowest without them, or in another method."], "members": [{"member": "acetate, as C₂H₄O₂", "note": "In [Ta(C₂H₃O₂)₂(OH)₃].", "B3LYP-D4": 2.183}, {"member": "acetylacetonate, as C₅H₈O₂", "note": "In [TaO(C₅H₇O₂)₂(OH)].", "B3LYP-D4": 2.034}, {"member": "catecholate, as C₆H₆O₂", "note": "In [Ta(C₆H₄O₂)₂(OH)(H₂O)₂].", "B3LYP-D4": 2.033}, {"member": "fluoride, as HF", "note": "In [TaF₂(OH)₃(H₂O)].", "B3LYP-D4": 1.953}, {"member": "glycinate, as C₂H₅NO₂", "note": "In [TaO(C₂H₄NO₂)₂(OH)(H₂O)].", "B3LYP-D4": 2.119}, {"member": "malonate, as C₃H₄O₄", "note": "In [Ta(C₃H₂O₄)(C₃H₃O₄)(OH)₂(H₂O)].", "B3LYP-D4": 1.999}, {"member": "oxalate, as C₂H₂O₄", "note": "In [TaO(C₂HO₄)(C₂O₄)(H₂O)₂].", "B3LYP-D4": 2.077}, {"member": "peroxide, as H₂O₂", "note": "In [Ta(O₂)₂(OH)(H₂O)₃].", "B3LYP-D4": 1.982}, {"member": "phosphate, as H₃PO₄", "note": "In [Ta(H₂PO₄)₂(OH)₃(H₂O)].", "B3LYP-D4": 2.033}, {"member": "silicate, as H₄SiO₄", "note": "In [Ta(H₃SiO₄)₂(OH)₃(H₂O)].", "B3LYP-D4": 1.956}]}]}